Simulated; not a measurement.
{"formula": "Ca4Mn3O10", "space_group": "Pbca", "property": "band gap and magnetic moments under pressure", "method": {"name": "r²SCAN+U (U = 1.7 eV on Mn), from cells of slightly less and more volume with the shape and atoms relaxed, at 0 K", "program": "dft", "known_error": "In our tests of r²SCAN on nine mostly stiff crystals without moments, the gap's dE/d ln V was on average 1.0 eV from the measured one and its dE/dP 7 meV per GPa, though a soft crystal's error per GPa can be many times that, and those tests say nothing of a magnet's slopes."}, "notes": ["The remaining notes are on the crystal's structure and ground state.", "In our tests on oxides, the gap in r²SCAN with a U missed measured ones by 0.5 eV on average, and was about as often too wide as too narrow.", "r²SCAN+U can choose the wrong magnetic order, or give one to a crystal that really has none."], "structure": {"cell": {"a": 5.251, "b": 5.259, "c": 26.726}, "sites": [["Ca", "8c", 0.0063, 0.025, 0.2959], ["Ca", "8c", 0.0049, 0.5354, 0.9307], ["Mn", "4a", 0, 0, 0], ["Mn", "8c", 0.0009, -0.0012, 0.1405], ["O", "8c", 0.044, 0.0073, 0.7893], ["O", "8c", 0.0638, 0.0097, 0.0697], ["O", "8c", 0.21, 0.2105, 0.4904], ["O", "8c", 0.2136, 0.212, 0.3683], ["O", "8c", 0.215, 0.2171, 0.6483]], "relaxed_in": "r²SCAN+U (U = 1.7 eV on Mn)", "starting_structure": "a calculated one from the Materials Project"}, "values": {"gap_slope_with_pressure_meV_per_GPa": 21.9, "gap_slope_with_log_volume_eV": -3.77, "least_direct_gap_slope_with_log_volume_eV": -4.05, "log_moment_slope_with_log_volume": 0.5, "hydrostatic_bulk_modulus_GPa": 172}, "ground_state": {"method": "r²SCAN+U", "program": "dft", "energy_above_hull_meV_per_atom": 7, "band_gap_eV": 1.5, "magnetic_order": "antiferromagnetic"}, "notes_on_the_results": {"notes": ["With 2% less and more volume (steps of 0.02 in ln V), and the shape and atoms relaxed, in the same magnetic order, the pressure changes by +3.61 and −3.28 GPa, which is a bulk modulus of 172 GPa. Each 1% of volume changes a by 0.32%, b by 0.38% and c by 0.30%.", "The r²SCAN+U gap changes by +73 meV when squeezed and by −78 meV when stretched, so dE/d ln V is −3.77 eV and dE/dP is 21.9 meV per GPa.", "The least direct gap changes by +81 meV when squeezed and by −81 meV when stretched, so its dE/d ln V is −4.05 eV and its dE/dP is 23.5 meV per GPa.", "The integral of the spin density's size, which is 0.55 μB per atom, changes by −0.98% when squeezed and by +1.03% when stretched, so d ln m/d ln V is 0.50."]}, "run_times": {"this_property": ["r²SCAN+U relaxation in a fixed cell, 6 runs (68 atoms, 50 k-points, spin-polarised): from 2.2 min (5 steps) to 7.6 min (4 steps) on 16 vCPUs, summing to 30 min.", "r²SCAN+U single point with band energies, 3 runs (68 atoms, 50 k-points, bands at 40 k-points, spin-polarised): 1.7 to 3.8 min each on 16 vCPUs, summing to 8.2 min.", "Together these used 10 vCPU-hours."]}}